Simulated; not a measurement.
{"formula": "PtSnSe4", "space_group": "C2/m", "property": "surface energy and band edges", "of": {"face": "(1 0 0)", "termination": "Se, with Se at 0.12 Å and PtSn at 1.50 Å beneath it as cut"}, "method": {"name": "r²SCAN+rVV10 on a slab, with HSE06 for the band edges that are marked so", "program": "dft", "known_error": "In our tests on ten faces, ionisation energies were on average 0.4 eV off in HSE06 and 0.8 in r²SCAN, and up to 1.1 and 1.7 too low (MgO), and seven faces' affinities 0.3 and 0.4 eV off on average, and up to 0.9 and 1.2; the surface energy is untested."}, "notes": ["Layers, chains or molecules can stay where the learned potential left them, with forces under the limit, so the outer atoms' moves are unsure.", "The cut breaks no bond between nearest neighbours.", "The slab is bare and stoichiometric. A learned potential (PET-OMat) chose its cut and starting positions, from which r²SCAN+rVV10 relaxed it, with its middle held. A reconstruction may have been missed.", "The values leave out spin–orbit coupling."], "caution": "The crystal's structure or ground state is in some doubt; see the notes after the results.", "values": {"surface_energy_J_per_m2": 0.19, "cleavage_energy_meV_per_A2": 23.5, "ionisation_energy_eV": 5.49, "electron_affinity_eV": 4.74, "ionisation_energy_hse06_eV": 5.59, "electron_affinity_hse06_eV": 4.55, "gap_at_face_eV": 0.75, "tensile_surface_stress_averaged_over_directions_N_per_m": 0.2, "outer_atoms_move_out_from_slab_middle_A": {"Se": 0.0}}, "structure": {"cell": {"a": 11.817, "b": 3.775, "c": 6.51, "beta": 100.85}, "sites": [["Pt", "2a", 0, 0, 0], ["Sn", "2d", 0, 0.5, 0.5], ["Se", "4i", 0.129, 0, 0.3553], ["Se", "4i", 0.3808, 0, 0.1054]], "relaxed_in": "r²SCAN+rVV10", "starting_structure": "a calculated one from the Open Quantum Materials Database", "slab": {"atoms": 24, "thickness_A": 23.2, "surface_cell": {"a": 3.77, "b": 6.51, "gamma": 90.0}}}, "ground_state": {"method": "r²SCAN+rVV10", "program": "dft", "energy_above_hull_meV_per_atom": 7, "magnetic_order": "none"}, "notes_on_the_results": {"notes": ["The remaining notes are on the crystal's structure and ground state.", "The crystal's relaxation began in space group P-1 with 6 atoms in the primitive cell, and ended within 0.03 Å of the higher symmetry of space group C2/m.", "The crystal lies 7 meV per atom above another structure of this formula, one from our own calculations in space group P-1.", "At its size, the gap in r²SCAN+rVV10 is typically 20 to 40% too narrow, by our tests, and can be under half the real one."]}, "run_times": {"this_property": ["The learned potential PET-OMat, first guess at the structure, which DFT may not use (6 atoms): 7 s on 4 vCPUs (Intel Xeon).", "The learned potential PET-OMat, screening and relaxations of candidate slabs (at most 128 atoms, 15 faces): 4.0 min on 16 vCPUs (AMD EPYC).", "r²SCAN+rVV10 relaxation in a fixed cell, 2 runs (24 k-points, cell with vacuum): 34 s (24 atoms, 2 steps) and 38 s (18 atoms, 5 steps) on 16 vCPUs (Intel Xeon).", "r²SCAN+rVV10 single point, 2 runs (40 k-points, cell with vacuum): 15 s (18 atoms) and 49 s (24 atoms) on 16 vCPUs (Intel Xeon).", "r²SCAN+rVV10 single point, 2 runs: 24 s (6 atoms, 240 k-points) and 25 s (18 atoms, 15 k-points, cell with vacuum) on 4 vCPUs (Intel Xeon).", "r²SCAN+rVV10 single point with band energies (24 atoms, 40 k-points, bands at 26 k-points, cell with vacuum): 49 s on 16 vCPUs (Intel Xeon).", "r²SCAN+rVV10 single point with band energies, 2 runs (6 atoms, bands at 1 k-point): 11 s (108 k-points) and 12 s (128 k-points) on 4 vCPUs (Intel Xeon).", "HSE06 single point with band energies (6 atoms, 108 k-points, bands at 7 k-points): 24 s on 16 vCPUs (AMD EPYC).", "HSE06 single point (6 atoms, 108 k-points): 38 s on 16 vCPUs (AMD EPYC).", "HSE06 single point (18 atoms, 15 k-points, cell with vacuum): 61 s on 16 vCPUs (Intel Xeon).", "Together these used 2.5 vCPU-hours."]}}